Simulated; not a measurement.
{"material": "amorphous Co₄₅Fe₃₅Al₁₀B₁₀", "nominal_atomic_percent": {"Al": 10.0, "B": 10.0, "Co": 45.0, "Fe": 35.0}, "how_its_cells_were_made": "The learned potential PET-OMat-S 1.0 cooled 4 melts of about 100 atoms (starting temperature 2600 to 2900 K) at 72 to 80 K/ps, with its pressure corrected to DFT's, to 45% of their starting temperature, and then to 300 K in a few ps. VASP, in r²SCAN at one k-point, with collinear spin from a ferromagnetic start, then relaxed each glass's atoms and volume at 0 K. So fast a quench leaves more disorder than a real glass has, and the composition may really crystallise or unmix.", "cell": "Number 1 of 4. One cell's values scatter about the glass's.", "atoms_in_the_cell": {"Al": 10, "B": 10, "Co": 44, "Fe": 34}, "structure": {"method": "A learned potential's quench, relaxed in r²SCAN by VASP.", "cubic_cell_side_angstrom": 10.255, "positions_angstrom": {"Al": [[8.98, 4.79, 9.8], [2.35, 0.07, 8.2], [6.46, 8.8, 8.79], [10.05, 2.2, 10.25], [5.15, 5.15, 0.99], [3.83, 7.17, 2.42], [6.8, 8.39, 6.04], [4.27, 8.45, 4.81], [9.35, 9.91, 1.67], [3.5, 2.05, 3.27]], "B": [[0.77, 6.58, 0.12], [5.65, 3.09, 8.43], [8.13, 6.43, 3.43], [1.99, 5.35, 4.3], [3.82, 8.31, 8.77], [0.02, 9.49, 8.51], [8.22, 1.16, 7.49], [0.61, 8.15, 5.25], [8.31, 7.82, 1.7], [1.46, 10.02, 1.77]], "Co": [[0.04, 3.98, 1.62], [1.08, 1.78, 4.61], [7.01, 0.59, 2.68], [3.84, 4.41, 9.22], [6.87, 3.19, 6.66], [6.71, 4.78, 8.67], [4.68, 4.46, 7.03], [0.06, 7.99, 7.2], [1.95, 7.39, 3.91], [5.09, 7.92, 0.42], [1.65, 5.77, 2.03], [0.31, 5.95, 8.22], [8.52, 0.23, 9.62], [0.87, 9.72, 3.75], [8.48, 9.44, 7.53], [5.22, 0.41, 4.24], [1.25, 6.27, 5.98], [2.25, 4.26, 7.5], [1.12, 8.07, 1.53], [4.55, 0.05, 9.42], [5.65, 2.88, 2.22], [4.68, 2.4, 10.12], [3.86, 2.13, 7.74], [8.04, 6.95, 7.99], [8.01, 4.68, 4.85], [1.56, 2.12, 6.82], [2.41, 8.5, 6.4], [6.85, 3.56, 0.33], [0.12, 3.5, 8.15], [2.75, 1.16, 0.89], [2.94, 3.56, 1.21], [7.08, 9.13, 0.92], [8.34, 2.27, 1.77], [5.04, 2.05, 5.78], [9.03, 9.17, 5.26], [5.37, 8.9, 2.69], [7.7, 4.56, 2.42], [8.09, 2.69, 8.74], [1.6, 3.67, 3.34], [6.7, 1.22, 0.25], [0.8, 10.22, 10.18], [2.1, 2.35, 9.27], [10.13, 1.16, 8.1], [6.55, 6.83, 2.12]], "Fe": [[7.3, 6.65, 10.24], [0.79, 1.67, 2.24], [3.01, 6.51, 0.11], [8.87, 6.8, 5.58], [3.67, 6.01, 5.42], [9.49, 3.18, 3.68], [6.5, 5.82, 6.52], [10.13, 5.52, 3.73], [4.79, 7.48, 6.95], [2.81, 6.48, 7.83], [9.12, 2.29, 6.01], [7.5, 8.67, 3.54], [6.3, 1.09, 8.11], [1.52, 8.06, 9.12], [3.02, 3.44, 5.38], [4.7, 9.9, 7.0], [0.57, 10.23, 6.21], [2.99, 0.56, 5.45], [8.69, 4.72, 7.16], [9.42, 6.19, 1.49], [9.36, 8.02, 9.87], [7.19, 0.62, 5.72], [5.47, 4.17, 4.68], [0.47, 4.12, 5.72], [5.13, 6.42, 8.92], [4.88, 0.57, 1.54], [6.1, 6.55, 4.33], [3.74, 4.78, 3.16], [9.06, 0.81, 3.9], [3.04, 9.08, 0.5], [9.78, 7.85, 3.34], [3.08, 9.67, 2.99], [7.14, 2.51, 4.11], [1.39, 4.58, 9.92]]}}, "density": {"method": "The volume that VASP's r²SCAN gave after the learned potential's quench.", "known_error": "Against 31 measured amorphous metals it was 3% high on average, and its root-mean-square error in a change was 9%.", "g_per_cm3": 7.5}}